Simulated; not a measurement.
{"material": "amorphous Y₀.₇Hf₀.₃O₁.₆₅ on monolayer MoSe₂", "family": "amorphous insulators on monolayer channels", "design": {"channel": "MoSe2", "host": "Y", "guest": "Hf", "share": 0.3, "nitrogen": 0}, "what": "one periodic stack of amorphous Y₀.₇Hf₀.₃O₁.₆₅ and monolayer MoSe₂, with two interfaces", "formula": "Hf13Mo12Y30H8O75Se24", "method": "A stack is periodic, with one perfect trigonal prismatic sheet of 12 formula units between the two faces of a film of the insulator. The film was melted and quenched alone by the learned potential PET-MAD, with every mass set to 25 u, and four hydrogens on each face, which extra anions balance (two H₂O in an oxide). Restraints kept it within 21 Å, the anions apart, and each hydrogen on an anion near its face. That potential, with D3's dispersion, laid the sheet on the film and set the stack's height. Then r²SCAN+rVV10 relaxed its atoms for up to about eight steps at Γ, and r²SCAN at one other k-point lined up the sheet and the film's middle by the potentials at their atoms. The insulator's edges are medians over 6 cells of the glass alone, which PET-MAD quenched and r²SCAN relaxed. They are from PBE0 with 1/ε∞ of exact exchange, in one snapshot of PET-MAD's zero-point and 300 K vibrations. The sheet is cut from the 2H crystal, as r²SCAN+rVV10 relaxes that. Its edges are the free sheet's in HSE06, each moved as spin–orbit coupling moves r²SCAN's. The code is our DFT code, but for the crystal, the spin–orbit shifts and the glass's ε∞, which are VASP's.", "check_against_measurements": {"summary": "This method failed its check, against 20 barriers for holes by photoemission on MoS₂ and WS₂ of one or more layers. A change of insulator was 1.31 eV off (root mean square), where 0.5 was allowed and predicting no change gives 1.28. The values were 1.0 eV off, and the worst, one each of TiO₂ and ZnO, 2.5 eV. Three changes of channel on silica were 0.95 eV off, against 0.57. Six conduction edges by internal photoemission were from 0.4 eV too low to 1.4 eV too high. These figures are from before hydrogen was tethered to the anions in the melt. The channel's gap, which the barrier for electrons subtracts, is unchecked, as are the density, the permittivity and the bonds.", "properties": {}}, "caveats": ["The barriers rest on the dipoles of the film's faces, which the potential and the assumed amount of hydrogen set, and the standard errors leave that out. The potential feels no long-range field, and nothing keeps a film unpolarised. So a stack's barriers are for the film's middle, between faces whose own can differ by 2 eV. An insulator that is grown on a sheet may meet it quite differently, and its screening of the sheet's gap isn't included.", "A stack has a gap if r²SCAN gives it over 0.3 eV at its one k-point. The others are averaged in, and the mean is unsound if they are the majority.", "By our own rule, a cell is partly crystallised if its cations' strongest Bragg peak is over half a perfect crystal's. Glassy ones have 0.15 to 0.4 of it, and some lie between.", "The hybrid's gaps of these glasses can miss those of real films by about 2 eV either way. Silica's is 9.9 eV against a measured 8.9 (Afanas'ev and Stesmans, 2000).", "The quick quench leaves defects in some films, such as molecules of water, or silicon with under four anions."], "this_stack": {"electron_barrier_ev": 3.234, "hole_barrier_ev": 0.861, "r2scan_gap_at_one_k_point_ev": 1.417}, "mean_of_all_stacks": {"electron_barrier_ev": 2.938, "hole_barrier_ev": 1.156, "percent_with_a_gap": 100.0}, "partly_crystallised": false, "strongest_bragg_peak_of_the_cations": 0.333, "closest_pair_across_without_hydrogen": {"atoms": "Se–O", "angstrom": 2.85}, "hydrogens_on_no_anion": 0, "oxygens_with_two_or_more_hydrogens": 0, "quench_ps": 14.4, "structure_from_learned_potential": {"lattice_angstrom": [[11.46, 0.0, 0.0], [-5.73, 9.924, 0.0], [0.0, 0.0, 23.256]], "sites_fractional": [["Mo", 0.1818, 0.6554, 0.0596], ["Se", 0.85, 0.3248, 0.9888], ["Se", 0.8501, 0.3216, 0.132], ["Mo", 0.3502, 0.9909, 0.0595], ["Se", 0.0153, 0.6557, 0.9888], ["Se", 0.0193, 0.6589, 0.132], ["Mo", 0.184, 0.1566, 0.0592], ["Se", 0.8485, 0.8208, 0.9891], ["Se", 0.8526, 0.8248, 0.1294], ["Mo", 0.347, 0.4872, 0.0597], ["Se", 0.017, 0.1575, 0.9877], ["Se", 0.0168, 0.156, 0.13], ["Mo", 0.5159, 0.8224, 0.0588], ["Se", 0.1827, 0.4893, 0.9882], ["Se", 0.1818, 0.4894, 0.1311], ["Mo", 0.5156, 0.3235, 0.0619], ["Se", 0.184, 0.9906, 0.9877], ["Se", 0.1856, 0.9916, 0.1302], ["Mo", 0.6824, 0.6554, 0.0623], ["Se", 0.3514, 0.3235, 0.9885], ["Se", 0.3468, 0.3225, 0.1322], ["Mo", 0.8506, 0.9911, 0.0586], ["Se", 0.5176, 0.6528, 0.99], ["Se", 0.5118, 0.6547, 0.1309], ["Mo", 0.6839, 0.1576, 0.0599], ["Se", 0.3475, 0.8229, 0.9887], ["Se", 0.3499, 0.8222, 0.1301], ["Mo", 0.8523, 0.4905, 0.0622], ["Se", 0.5174, 0.1593, 0.9892], ["Se", 0.5165, 0.1562, 0.1311], ["Mo", 0.0199, 0.8243, 0.0595], ["Se", 0.6862, 0.4909, 0.9937], ["Se", 0.6832, 0.4899, 0.1337], ["Mo", 0.0161, 0.3232, 0.0597], ["Se", 0.6837, 0.9919, 0.9881], ["Se", 0.6827, 0.9881, 0.1293], ["Hf", 0.3181, 0.3748, 0.7966], ["O", 0.8763, 0.6257, 0.6415], ["O", 0.598, 0.7731, 0.7825], ["Y", 0.9147, 0.2905, 0.569], ["Y", 0.3459, 0.0494, 0.7591], ["O", 0.0441, 0.9233, 0.2529], ["Y", 0.9797, 0.6827, 0.8121], ["Hf", 0.4213, 0.3135, 0.6527], ["O", 0.3212, 0.0876, 0.3017], ["O", 0.095, 0.3735, 0.4993], ["Y", 0.3024, 0.435, 0.531], ["O", 0.2114, 0.9785, 0.5555], ["Y", 0.1096, 0.0782, 0.6186], ["O", 0.6004, 0.8841, 0.3401], ["O", 0.9563, 0.5094, 0.548], ["O", 0.2898, 0.3276, 0.7094], ["Y", 0.7774, 0.3438, 0.3922], ["O", 0.2796, 0.0905, 0.6687], ["O", 0.2629, 0.6134, 0.5497], ["O", 0.8133, 0.1045, 0.2515], ["O", 0.542, 0.9956, 0.251], ["O", 0.9776, 0.5264, 0.4222], ["O", 0.3649, 0.2327, 0.81], ["O", 0.3947, 0.3918, 0.4611], ["Y", 0.6518, 0.6027, 0.3178], ["O", 0.9001, 0.3148, 0.7315], ["O", 0.9266, 0.8789, 0.5797], ["O", 0.5248, 0.5085, 0.7743], ["O", 0.4461, 0.9226, 0.5499], ["O", 0.787, 0.5512, 0.3647], ["O", 0.1145, 0.385, 0.3706], ["O", 0.3188, 0.5727, 0.7507], ["O", 0.82, 0.8196, 0.3348], ["O", 0.4384, 0.7154, 0.6518], ["O", 0.0908, 0.5066, 0.6652], ["Hf", 0.3626, 0.0075, 0.6116], ["Y", 0.4519, 0.0029, 0.3422], ["O", 0.8229, 0.4779, 0.7742], ["O", 0.6708, 0.8426, 0.5665], ["Y", 0.6034, 0.6481, 0.8532], ["O", 0.6942, 0.8924, 0.4509], ["O", 0.9728, 0.0099, 0.6956], ["O", 0.6321, 0.3935, 0.4533], ["O", 0.807, 0.7087, 0.4777], ["Y", 0.0972, 0.3344, 0.6995], ["O", 0.7137, 0.1078, 0.5991], ["O", 0.7604, 0.256, 0.4927], ["Y", 0.9415, 0.3341, 0.82], ["Hf", 0.4549, 0.7547, 0.5692], ["O", 0.0027, 0.2034, 0.6251], ["Y", 0.8507, 0.9188, 0.2499], ["Y", 0.0441, 0.2134, 0.4324], ["O", 0.0691, 0.5505, 0.8454], ["O", 0.6161, 0.4615, 0.8767], ["O", 0.3576, 0.5936, 0.3276], ["O", 0.351, 0.8328, 0.7846], ["Y", 0.6575, 0.042, 0.5025], ["Y", 0.0406, 0.7499, 0.5802], ["O", 0.5281, 0.5194, 0.6546], ["Y", 0.7262, 0.6717, 0.6138], ["O", 0.646, 0.7385, 0.2469], ["Y", 0.4311, 0.2605, 0.393], ["Y", 0.472, 0.7718, 0.2659], ["Hf", 0.9276, 0.6749, 0.4189], ["O", 0.8907, 0.0956, 0.5167], ["O", 0.5834, 0.6346, 0.3975], ["O", 0.511, 0.8053, 0.877], ["Y", 0.6865, 0.363, 0.5488], ["O", 0.1472, 0.9135, 0.8106], ["Y", 0.1172, 0.9971, 0.3469], ["O", 0.3033, 0.038, 0.4086], ["O", 0.2542, 0.6801, 0.4318], ["Y", 0.7962, 0.9914, 0.6395], ["Y", 0.146, 0.6094, 0.3479], ["Hf", 0.9628, 0.2583, 0.3031], ["O", 0.9619, 0.9827, 0.4312], ["Hf", 0.9187, 0.501, 0.6925], ["Y", 0.2589, 0.7162, 0.6993], ["O", 0.2145, 0.2215, 0.3774], ["O", 0.4813, 0.6413, 0.5061], ["O", 0.7102, 0.7799, 0.6864], ["O", 0.3116, 0.7915, 0.3099], ["O", 0.3728, 0.5128, 0.8615], ["O", 0.4847, 0.9424, 0.435], ["O", 0.4464, 0.9923, 0.6864], ["O", 0.0807, 0.7377, 0.4893], ["Y", 0.4695, 0.7393, 0.4123], ["Hf", 0.2743, 0.3901, 0.3251], ["O", 0.0613, 0.6805, 0.7316], ["Y", 0.6606, 0.1736, 0.6845], ["O", 0.5671, 0.1428, 0.7927], ["O", 0.8244, 0.752, 0.8223], ["O", 0.0735, 0.7847, 0.3675], ["Hf", 0.5145, 0.6412, 0.7152], ["Hf", 0.1043, 0.5606, 0.4919], ["O", 0.223, 0.8054, 0.6252], ["O", 0.9217, 0.4027, 0.3121], ["O", 0.8102, 0.0742, 0.834], ["Hf", 0.7894, 0.9581, 0.3736], ["O", 0.1417, 0.3278, 0.2622], ["O", 0.7931, 0.3572, 0.6328], ["Y", 0.5758, 0.9569, 0.797], ["O", 0.1156, 0.3195, 0.7979], ["O", 0.2793, 0.2836, 0.591], ["O", 0.457, 0.4029, 0.3199], ["O", 0.6203, 0.509, 0.5531], ["O", 0.9671, 0.0731, 0.3219], ["Hf", 0.5925, 0.5432, 0.4695], ["Y", 0.2888, 0.9035, 0.4725], ["O", 0.8506, 0.1668, 0.3851], ["O", 0.7139, 0.0203, 0.7204], ["Y", 0.2925, 0.6451, 0.837], ["Y", 0.6015, 0.3559, 0.7933], ["O", 0.5835, 0.2124, 0.3603], ["Hf", 0.8453, 0.9022, 0.503], ["Y", 0.8308, 0.9086, 0.7636], ["O", 0.5402, 0.2826, 0.7067], ["O", 0.5008, 0.2099, 0.5943], ["H", 0.3326, 0.123, 0.2635], ["H", 0.7193, 0.0844, 0.2477], ["H", 0.5038, 0.0255, 0.2216], ["H", 0.0749, 0.8648, 0.2387], ["H", 0.8181, 0.0507, 0.8731], ["H", 0.1351, 0.9711, 0.8371], ["H", 0.5064, 0.8329, 0.9156], ["H", 0.5465, 0.4024, 0.903]]}, "structure_after_r2scan": {"lattice_angstrom": [[11.46, 0.0, 0.0], [-5.73, 9.924, 0.0], [0.0, 0.0, 23.256]], "sites_fractional": [["Mo", 0.1935, 0.6245, 0.0631], ["Se", 0.8632, 0.2956, 0.9914], ["Se", 0.863, 0.2936, 0.1351], ["Mo", 0.3629, 0.9617, 0.0626], ["Se", 0.0281, 0.6268, 0.9918], ["Se", 0.0304, 0.6278, 0.1357], ["Mo", 0.1957, 0.1263, 0.0624], ["Se", 0.8632, 0.7934, 0.9916], ["Se", 0.8618, 0.7916, 0.1338], ["Mo", 0.3607, 0.4594, 0.0607], ["Se", 0.0287, 0.1268, 0.9912], ["Se", 0.0304, 0.1278, 0.1347], ["Mo", 0.529, 0.792, 0.0619], ["Se", 0.1931, 0.4594, 0.9902], ["Se", 0.1965, 0.4596, 0.1343], ["Mo", 0.5296, 0.2955, 0.062], ["Se", 0.1958, 0.9601, 0.9909], ["Se", 0.1985, 0.9622, 0.1343], ["Mo", 0.695, 0.6259, 0.063], ["Se", 0.3618, 0.2925, 0.9901], ["Se", 0.362, 0.2948, 0.1335], ["Mo", 0.863, 0.9605, 0.063], ["Se", 0.5305, 0.6266, 0.9905], ["Se", 0.5256, 0.6235, 0.1333], ["Mo", 0.6967, 0.1284, 0.0627], ["Se", 0.3582, 0.7919, 0.9925], ["Se", 0.3625, 0.7924, 0.1338], ["Mo", 0.8637, 0.4612, 0.0644], ["Se", 0.5299, 0.1281, 0.9906], ["Se", 0.53, 0.1306, 0.1328], ["Mo", 0.0311, 0.7945, 0.0633], ["Se", 0.7002, 0.4614, 0.9926], ["Se", 0.6947, 0.4601, 0.1353], ["Mo", 0.0289, 0.2937, 0.063], ["Se", 0.698, 0.962, 0.9915], ["Se", 0.6937, 0.959, 0.1332], ["Hf", 0.3135, 0.3825, 0.795], ["O", 0.868, 0.6302, 0.6384], ["O", 0.5944, 0.7821, 0.7809], ["Y", 0.9122, 0.2982, 0.5678], ["Y", 0.3444, 0.062, 0.7583], ["O", 0.0421, 0.9309, 0.2511], ["Y", 0.9775, 0.6931, 0.8095], ["Hf", 0.4194, 0.3213, 0.6515], ["O", 0.3188, 0.0955, 0.301], ["O", 0.0942, 0.3831, 0.4992], ["Y", 0.3021, 0.4457, 0.5309], ["O", 0.2096, 0.9889, 0.5547], ["Y", 0.1071, 0.0873, 0.6189], ["O", 0.5965, 0.8916, 0.3401], ["O", 0.9511, 0.5164, 0.5462], ["O", 0.2862, 0.3343, 0.7084], ["Y", 0.7724, 0.3514, 0.3932], ["O", 0.2776, 0.1001, 0.6684], ["O", 0.2615, 0.6258, 0.5488], ["O", 0.8129, 0.1152, 0.2475], ["O", 0.538, 0.0015, 0.2508], ["O", 0.9747, 0.5343, 0.4216], ["O", 0.3618, 0.2425, 0.8108], ["O", 0.39, 0.4025, 0.4589], ["Y", 0.6486, 0.6102, 0.3181], ["O", 0.8976, 0.3245, 0.7283], ["O", 0.9238, 0.8902, 0.5792], ["O", 0.521, 0.5171, 0.7736], ["O", 0.4442, 0.9332, 0.5498], ["O", 0.7812, 0.559, 0.3664], ["O", 0.1094, 0.3912, 0.3707], ["O", 0.3146, 0.58, 0.7488], ["O", 0.8147, 0.8273, 0.3322], ["O", 0.4368, 0.7263, 0.6508], ["O", 0.0876, 0.5171, 0.6627], ["Hf", 0.3589, 0.0159, 0.6113], ["Y", 0.4472, 0.0097, 0.3431], ["O", 0.8202, 0.4854, 0.7734], ["O", 0.6689, 0.8525, 0.565], ["Y", 0.5984, 0.6563, 0.8513], ["O", 0.6911, 0.9005, 0.4503], ["O", 0.9694, 0.0177, 0.6954], ["O", 0.6264, 0.3986, 0.4529], ["O", 0.8031, 0.7153, 0.4794], ["Y", 0.0963, 0.3462, 0.6979], ["O", 0.7115, 0.1159, 0.5978], ["O", 0.7571, 0.2644, 0.4913], ["Y", 0.9348, 0.3434, 0.8166], ["Hf", 0.4534, 0.7655, 0.5685], ["O", 0.9998, 0.2116, 0.6247], ["Y", 0.8486, 0.9265, 0.2484], ["Y", 0.0399, 0.2215, 0.4329], ["O", 0.0655, 0.5607, 0.8442], ["O", 0.6071, 0.4693, 0.8798], ["O", 0.3533, 0.6021, 0.3289], ["O", 0.3471, 0.8397, 0.7841], ["Y", 0.655, 0.0507, 0.5019], ["Y", 0.0357, 0.7591, 0.5794], ["O", 0.5247, 0.5272, 0.6542], ["Y", 0.7199, 0.6801, 0.6112], ["O", 0.6424, 0.7472, 0.244], ["Y", 0.4268, 0.2677, 0.393], ["Y", 0.4675, 0.7789, 0.2679], ["Hf", 0.9253, 0.6826, 0.4198], ["O", 0.8891, 0.1054, 0.5147], ["O", 0.5833, 0.6457, 0.3974], ["O", 0.5102, 0.811, 0.8761], ["Y", 0.6861, 0.3737, 0.5487], ["O", 0.1438, 0.9235, 0.8087], ["Y", 0.114, 0.0054, 0.3464], ["O", 0.3005, 0.045, 0.4078], ["O", 0.2505, 0.6882, 0.4312], ["Y", 0.7945, 0.9999, 0.6387], ["Y", 0.1409, 0.616, 0.3475], ["Hf", 0.9596, 0.2664, 0.3029], ["O", 0.9575, 0.9885, 0.4295], ["Hf", 0.9152, 0.509, 0.6903], ["Y", 0.2556, 0.7263, 0.698], ["O", 0.209, 0.2273, 0.3772], ["O", 0.4798, 0.6507, 0.5055], ["O", 0.707, 0.7878, 0.685], ["O", 0.3048, 0.7991, 0.3082], ["O", 0.368, 0.52, 0.8606], ["O", 0.4811, 0.9494, 0.4347], ["O", 0.4429, 0.9996, 0.6862], ["O", 0.0778, 0.7461, 0.489], ["Y", 0.466, 0.746, 0.4135], ["Hf", 0.27, 0.3979, 0.3264], ["O", 0.0558, 0.6898, 0.7287], ["Y", 0.6566, 0.1816, 0.6826], ["O", 0.5642, 0.1527, 0.7936], ["O", 0.8193, 0.7583, 0.8218], ["O", 0.0672, 0.7927, 0.3672], ["Hf", 0.5115, 0.6502, 0.7137], ["Hf", 0.1023, 0.5693, 0.4917], ["O", 0.218, 0.8149, 0.6244], ["O", 0.9219, 0.4129, 0.3107], ["O", 0.8069, 0.0875, 0.8327], ["Hf", 0.7864, 0.9653, 0.3732], ["O", 0.1399, 0.3362, 0.2623], ["O", 0.7897, 0.3644, 0.6314], ["Y", 0.5718, 0.9656, 0.7951], ["O", 0.1119, 0.3316, 0.7962], ["O", 0.2774, 0.292, 0.5902], ["O", 0.453, 0.4114, 0.3203], ["O", 0.6093, 0.512, 0.5525], ["O", 0.9621, 0.0793, 0.3199], ["Hf", 0.5895, 0.5499, 0.4686], ["Y", 0.2861, 0.9113, 0.4726], ["O", 0.8472, 0.1737, 0.3833], ["O", 0.7109, 0.0286, 0.7195], ["Y", 0.2875, 0.6516, 0.8347], ["Y", 0.5988, 0.3658, 0.7936], ["O", 0.5795, 0.2195, 0.3598], ["Hf", 0.8422, 0.9107, 0.5022], ["Y", 0.8268, 0.9165, 0.7626], ["O", 0.5339, 0.2884, 0.708], ["O", 0.5001, 0.2193, 0.5954], ["H", 0.335, 0.1391, 0.2642], ["H", 0.7184, 0.0938, 0.2454], ["H", 0.4914, 0.0324, 0.2261], ["H", 0.0754, 0.8711, 0.2419], ["H", 0.814, 0.0651, 0.8722], ["H", 0.129, 0.983, 0.8331], ["H", 0.5098, 0.8396, 0.9149], ["H", 0.5219, 0.407, 0.8974]]}, "definitions": "The barrier for holes is the channel's valence edge less the insulator's, and that for electrons is the insulator's conduction edge less the channel's. By our own rule, the glass's valence edge passes over one filled level for every 20 anions, which in oxides usually puts it 0.2 to 0.7 eV under the highest, and with nitrogen can put it further. Its conduction edge passes over up to as many empty levels that are spread over fewer than ten atoms.", "run_times": ["r²SCAN and HSE06 on the channel in our DFT code, 2 runs (3 to 12 atoms): 10 to 58 s each on 16 vCPUs (AMD EPYC).", "melt, quench and vibrations of the glass with PET-MAD, 6 runs (98 atoms): 1,055 to 2,148 s each on 4 vCPUs (AMD EPYC, Intel Xeon).", "r²SCAN relaxation of the glass in our DFT code, 6 runs (98 atoms): 150 to 453 s each on 16 vCPUs (AMD EPYC, Intel Xeon).", "levels of the glass in our DFT code, once with HSE06 and twice with dielectric-dependent PBE0, 6 runs (98 atoms): 297 to 705 s each on 16 vCPUs (AMD EPYC, Intel Xeon).", "melt and quench of the film with PET-MAD, 16 runs (126 atoms): 687 to 2,467 s each on 4 vCPUs (AMD EPYC, Intel Xeon).", "relaxation of the sheet on the film with PET-MAD and D3, 16 runs (162 atoms): 299 to 613 s each on 4 vCPUs (AMD EPYC, Intel Xeon).", "r²SCAN+rVV10 relaxation of the stack in our DFT code, 16 runs (162 atoms): 86 to 252 s each on 16 vCPUs (AMD EPYC, Intel Xeon)."]}